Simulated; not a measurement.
{"formula": "Cs2CeSnS4", "space_group": "P2/m", "property": "refractive index and optical absorption", "method": {"name": "r²SCAN+rVV10 by independent particles, moved to HSE06's gap, without excitons, local fields, phonons or spin–orbit coupling", "program": "dft", "known_error": "In our tests on 54 crystals with direct gaps over 1.2 eV, it missed the refractive index measured below the gap by 3% on average, while Abbe numbers were about a quarter too high, and absorption near the edge was often only half the measured."}, "notes": ["The onsets share the error of HSE06's gap. In our three tests on gaps that end in an empty f level, HSE06 without spin–orbit coupling lay 0 to 1.1 eV above the measured optical gap.", "Coordinates of k are in the reciprocal axes of the conventional cell.", "The remaining notes are on the crystal's structure and ground state.", "r²SCAN leaves the 4f electron of trivalent Ce at the Fermi level, which can make an insulator a metal. A partly filled 4f shell has several states in r²SCAN, and a calculation can end in one that is up to 0.1 eV per atom above the lowest.", "The ground state's two gaps alone don't show whether spin–orbit coupling has inverted the bands.", "With spin–orbit coupling a gap in r²SCAN+rVV10 is usually too narrow, unless the bands are inverted, so it needn't be nearer the real one than the gap without."], "caution": "Some of these results are doubtful; see the notes after them.", "values": {"refractive_index_at_long_wavelengths": 2.65, "electronic_permittivity": 7.09, "refractive_index_at_589_nm": 2.24, "refractive_index_at_589_nm_by_polarisation": {"along a": 1.8, "along b": 2.46, "perpendicular to the ab plane": 2.46}, "birefringence_at_long_wavelengths": 0.632, "birefringence_at_589_nm": 0.656, "abbe_number": null, "onset_of_direct_absorption_at_1_per_μm_eV": 1.08, "onset_above_band_gap_eV": 0.18, "onset_of_direct_absorption_at_10_per_μm_eV": 1.52, "direct_absorption_at_589_nm_per_μm": 3.3, "efficiency_of_an_ideal_solar_cell_0.5_μm_thick_by_direct_absorption_percent": 23.9}, "structure": {"cell": {"a": 7.314, "b": 4.178, "c": 8.239, "beta": 106.52}, "sites": [["Cs", "1a", 0, 0, 0], ["Cs", "1e", 0.5, 0.5, 0], ["Ce", "1f", 0, 0.5, 0.5], ["Sn", "1g", 0.5, 0, 0.5], ["S", "2m", 0.2178, 0, 0.6826], ["S", "2n", 0.2544, 0.5, 0.3166]], "relaxed_in": "r²SCAN+rVV10", "starting_structure": "a calculated one from the Alexandria database"}, "ground_state": {"method": "r²SCAN+rVV10", "program": "dft", "energy_above_hull_meV_per_atom": 83, "magnetic_order": "none"}, "notes_on_the_results": {"notes": ["Every transition is moved up by 0.60 eV, which makes the least direct gap 0.91 eV, as in HSE06. That is also its band gap.", "The transition across r²SCAN+rVV10's least direct gap, at the zone-boundary point k = (0, 0.5, 0.5), is forbidden or nearly so: its Kane energy 2|p|²/m is under 0.01 eV. The first transition at that point whose mean Kane energy is 1 eV or more lies 2.66 eV higher.", "Some polarisation reaches 1 per μm at 1.05 eV, and at 1.52 eV all of them do, a spread of 0.47 eV. The first polarisation lies along b and the last perpendicular to the ab plane, 90° apart.", "Up to 8 eV, the mean ε₂, smoothed by 0.1 eV, has peaks of 5.3 at 1.6 eV, 6.8 at 5.0 eV, 7.0 at 5.9 eV and 5.8 at 7.5 eV.", "Light of 589 nm lies above the direct gap, so the index there is the real part of a complex one, which we haven't tested and which can change fast with the wavelength. The mean index rises by 0.6671 from 656 to 486 nm, for an Abbe number of 1.9, which doesn't count, since the crystal absorbs at or near those wavelengths.", "The mean indices, the absorption, its onsets and the efficiency are from n and k averaged over the three principal polarisations, whose permittivities are the eigenvalues of the complex tensor. The electronic permittivity is the mean of those eigenvalues in the static limit, and so needn't be the mean index squared. At 589 nm the three polarisations have indices of 1.80, 2.46 and 2.46, and coefficients 4πk/λ of 8.8, 1.1 and 0.08 per μm. The onsets that are given for single polarisations are for linear ones, which needn't be these. Where the polarisations differ much, a real film or powder can be far from their mean, depending on its grains' size and orientation.", "Sunlight (AM1.5G) offers 52.1 mA/cm² above the band gap of 0.91 eV, of which a film 500 nm thick on a mirror, with no reflection at its front, absorbs 42.3. With only the radiative loss of a perfect absorber with that gap, a film's efficiency would be 23.9%. That is as uncertain as the absorption near the edge.", "The shift exceeds the gap that it corrects, so the strength of the absorption near the edge is uncertain. r²SCAN+rVV10 misplaces the f levels of Ce, so the transitions from or to them are unreliable.", "Spin–orbit coupling, which is left out, narrows the least direct gap by 0.09 eV, and may move the onsets by as much.", "The remaining notes are on the crystal's structure and ground state.", "In r²SCAN+rVV10, a gap as narrow as this crystal's is often half the real one, or less.", "Its Ce comes out tetravalent, with no moment, which is doubtful in a compound without N, O, F or Cl: in our tests Ce was trivalent in all 30 such compounds that had a gap and a measured structure, though most of their formulas ask for that. So the real crystal, if it exists, may have moments on Ce, and then a narrower gap or none, whatever the method's usual error."]}, "run_times": {"this_property": ["HSE06 single point with band energies, 2 runs (8 atoms, 72 k-points): 2.7 min (bands at 5 k-points) and 3.4 min (bands at 8 k-points) on 16 vCPUs (Intel Xeon).", "HSE06 single point (8 atoms, 72 k-points): 2.5 min on 16 vCPUs (Intel Xeon).", "r²SCAN+rVV10 single point with independent-particle optics (8 atoms, 140 k-points, 70-point k-mesh for the optics, 89 bands, k·p interpolation between the k-points): 66 s on 4 vCPUs (Intel Xeon).", "r²SCAN+rVV10 single point with independent-particle optics (8 atoms, 140 k-points, 1 k-point for the optics, 23 empty bands): 59 s on 4 vCPUs (Intel Xeon).", "Together these used 2.5 vCPU-hours."]}}